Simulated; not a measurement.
{"material": "amorphous SiO₂/largely crystalline HfO₂ with an oxide layer of 75% V and 25% Sr", "family": "dipole layers between amorphous silica and largely crystalline hafnia", "design": {"dopant": "V", "codopant": "Sr", "share": 25}, "added_cations_1e14_per_cm2": {"Sr": 1.81, "V": 5.44}, "method": "Learned potentials made this structure. NEP89 quenched the two films, and PET-MAD relaxed them, and then, with every mass set to 25 u, melted the middle of the stack at 5000 K, held it at 3200 K for 4.5 ps, cooled it to 1400 K in 9 ps and then to 100 K, and relaxed it. r²SCAN at 500 eV (PAW, Γ point, dipole correction) then relaxed it for up to 12 steps, towards 0.12 eV/Å. Atoms tagged 0 stayed where the potentials put them, and those tagged 2 moved as one body. The undoped stacks' and crystalline oxides' values were calculated beforehand in the DFT code, with the same PAW files. A threshold shift is the vacuum step of a blank, which is the same stack with a layer of HfO₂, less this stack's.", "check_against_measurements": "This method missed its check: for six elements, differences between mean shifts were 0.32 V off, where 0.25 was allowed and predicting no change gives 0.44. That supports a large change's direction, and not its size. The other quantities are unchecked. Measured with Sr alone, in other stacks: the most negative of five caps of unknown dose (Kirsch et al., Applied Physics Letters, 2008), whose shifts were 0.25 to 0.6 V in size (Sivasubramani et al., VLSI Symposium 2007). No measured shift was compared for V.", "limits": "There is no silicon channel, gate metal or fixed charge, and the layer was put at the interface by hand. The potentials have no explicit long-range electrostatics. PET-MAD's energies favour large dipoles more than r²SCAN's do, so it probably exaggerates differences between layers. The slab's free faces can set its gap. The melt's height is fixed by an assumed volume for each oxide, which the added thickness mostly repeats.", "note": "This is one small glass. Its step scatters from glass to glass by 0.6 to 1.2 V, depending on the layer, so only the mean of many is a prediction. A state's shares are as the DFT code divides it among the atoms, and another division would give other shares.", "zero_of_the_shifts": "The blank only adds HfO₂ to HfO₂, which should shift nothing, yet its vacuum step lies 0.26 ± 0.05 V from that of the stack with no layer, for an unknown cause. So the zero of these shifts is unsure by about that much, and those from the blank were mostly more negative than the measured ones.", "threshold_shift_of_all_cells_V": {"mean": -0.378, "standard_error": 0.071, "cells": 126, "mean_from_the_stack_with_no_layer": -0.111}, "r2SCAN": {"vacuum_step_hafnia_less_silica_eV": -0.885, "slab_gap_eV": 1.475, "highest_filled_state_shares": {"Si": 0.0, "O": 0.95, "Hf": 0.05, "V": 0.0, "Sr": 0.0}, "lowest_empty_state_shares": {"Si": 0.01, "O": 0.25, "Hf": 0.0, "V": 0.74, "Sr": 0.0}, "threshold_shift_V": -0.893, "largest_force_left_eV_per_angstrom": 0.114, "dopants": {"Sr": {"effective_coordination_number": 5.38, "oxygen_bond_angstrom": 2.53, "share_of_its_oxygens_on_Si": 0.23, "share_of_its_oxygens_on_Hf": 0.31}, "V": {"effective_coordination_number": 3.88, "oxygen_bond_angstrom": 1.729, "share_of_its_oxygens_on_Si": 0.05, "share_of_its_oxygens_on_Hf": 0.37}}, "Si_O_Si_bridges": 47, "oxygens_on_one_Si": 2, "O_O_bonds": 0}, "structure_from_the_learned_potentials": {"cell_angstrom": [10.5, 10.5, 30.0], "elements": "Si O O Si O O O O O O O O O O Si O O O O Si O Si O Si O O O Si O O Si O Si Si O O O O O Si O O Si Si Si Si Si O O O O O O Si Si O O O Si Si Si Si O O O O O O Si Si O O O O O Hf O O Hf Hf O O O Hf Hf O Hf O Hf O O Hf O O O O O O O O O O Hf Hf O Hf O Hf Hf Hf O O Hf O O O O O O O O Hf O O O O O O Hf O O Hf O Hf Hf O Hf O Hf Hf Hf O O O O O O V Sr O O O V O V O O O O O V O O O V O O Sr V", "tags": "0110000011001011011111110101001001100110111010111110011011000011000001101222211212122212221112222212212111211111211122111211212112221111222121221111111111111111111111111", "positions_angstrom": [[5.218, 5.362, 8.075], [1.134, 6.065, 11.655], [8.161, 3.819, 9.301], [4.324, 3.213, 6.186], [1.137, 1.319, 6.001], [6.629, 0.207, 6.204], [0.399, 10.289, 8.156], [4.559, 6.758, 7.516], [2.587, 4.726, 9.781], [5.844, 10.446, 16.162], [2.836, 3.386, 5.544], [2.194, 7.564, 6.732], [0.785, 8.105, 10.038], [7.838, 1.337, 8.321], [1.694, 3.414, 9.375], [9.444, 6.086, 10.113], [4.456, 1.588, 6.314], [9.057, 9.322, 9.859], [6.034, 7.166, 12.158], [9.617, 1.513, 12.037], [5.504, 5.723, 9.663], [4.544, 9.675, 9.494], [4.188, 0.186, 10.691], [6.797, 2.524, 12.256], [0.028, 6.51, 5.583], [9.805, 10.406, 12.206], [10.154, 7.907, 7.737], [0.011, 6.98, 10.961], [5.563, 3.87, 5.31], [4.366, 4.037, 7.608], [2.047, 2.408, 12.034], [4.326, 9.26, 6.363], [7.028, 4.199, 6.011], [9.435, 4.782, 9.158], [9.529, 7.807, 11.972], [3.38, 8.829, 8.728], [7.637, 2.713, 6.22], [5.328, 8.37, 10.126], [5.604, 1.508, 12.754], [1.472, 2.885, 6.28], [3.714, 6.393, 11.421], [7.377, 9.418, 11.937], [6.202, 8.705, 12.789], [0.607, 7.782, 6.413], [2.527, 5.289, 11.321], [0.201, 0.11, 6.534], [8.931, 9.252, 11.499], [3.018, 1.279, 12.728], [0.505, 2.218, 12.527], [8.287, 2.01, 12.815], [4.819, 9.567, 12.892], [1.792, 2.91, 7.872], [9.182, 0.542, 6.223], [5.132, 6.87, 10.777], [8.022, 2.238, 9.647], [9.522, 5.233, 7.633], [6.766, 2.154, 10.642], [2.072, 2.226, 10.409], [10.381, 8.952, 8.969], [7.81, 1.194, 6.719], [5.103, 0.162, 6.756], [3.623, 8.076, 7.302], [0.192, 3.904, 9.622], [9.349, 1.74, 10.444], [5.194, 0.178, 8.364], [0.514, 9.245, 5.699], [6.644, 5.122, 7.307], [0.252, 3.848, 5.807], [9.777, 5.136, 6.046], [4.416, 0.547, 12.26], [2.564, 3.958, 12.289], [8.309, 4.967, 5.324], [10.074, 10.449, 18.51], [5.452, 8.412, 22.866], [5.453, 5.693, 22.681], [1.955, 6.948, 24.263], [1.954, 5.694, 22.681], [9.865, 6.554, 14.364], [0.373, 8.56, 19.252], [5.45, 1.692, 24.254], [7.23, 9.787, 20.941], [3.7, 0.399, 24.619], [3.707, 9.755, 21.075], [7.201, 9.53, 23.152], [0.202, 4.285, 23.169], [1.949, 3.167, 22.872], [3.723, 8.429, 19.463], [7.198, 2.84, 24.689], [8.949, 1.692, 24.257], [8.952, 3.171, 22.876], [7.161, 7.103, 20.824], [3.716, 3.312, 19.517], [3.688, 1.824, 20.924], [7.201, 8.094, 24.685], [1.945, 0.444, 22.668], [8.956, 5.699, 22.687], [8.948, 0.445, 22.668], [1.954, 8.414, 22.865], [0.208, 9.777, 20.942], [0.2, 2.839, 24.69], [5.45, 0.442, 22.667], [5.38, 4.519, 19.1], [3.702, 4.282, 23.161], [1.994, 0.654, 20.565], [0.091, 4.542, 20.862], [5.466, 5.907, 20.586], [3.703, 8.096, 24.684], [1.935, 5.947, 20.574], [7.055, 3.25, 19.296], [0.418, 3.222, 19.283], [5.233, 9.813, 19.057], [3.728, 4.543, 21.093], [5.453, 6.946, 24.264], [3.71, 7.023, 20.922], [8.979, 2.47, 19.24], [0.292, 1.771, 20.742], [7.198, 0.398, 24.624], [3.705, 5.651, 24.636], [8.921, 7.857, 19.156], [5.239, 2.015, 18.938], [8.13, 4.789, 16.001], [3.703, 9.531, 23.148], [7.221, 4.541, 20.989], [7.614, 0.09, 18.551], [7.203, 5.651, 24.642], [2.03, 7.328, 19.054], [8.953, 8.417, 22.874], [7.129, 1.813, 20.732], [8.98, 0.76, 20.373], [5.452, 3.166, 22.87], [0.21, 5.652, 24.645], [1.948, 1.692, 24.256], [8.428, 5.048, 18.792], [5.421, 0.669, 20.551], [7.01, 8.543, 19.303], [4.908, 7.11, 15.115], [0.204, 9.533, 23.15], [0.197, 0.398, 24.625], [8.955, 6.949, 24.27], [8.902, 6.094, 20.564], [7.202, 4.285, 23.166], [2.232, 9.86, 19.033], [3.7, 2.84, 24.685], [0.207, 8.095, 24.683], [4.042, 8.603, 16.87], [5.411, 7.292, 19.061], [1.103, 0.654, 16.251], [7.3, 0.785, 17.013], [3.397, 0.524, 17.177], [2.057, 4.534, 19.151], [6.872, 8.159, 17.004], [0.701, 8.676, 17.181], [9.23, 5.014, 17.181], [10.084, 6.489, 16.917], [0.122, 7.476, 15.457], [1.904, 7.349, 15.104], [6.743, 8.519, 14.328], [9.937, 9.025, 15.191], [8.739, 0.5, 16.198], [2.133, 2.041, 18.885], [5.802, 8.647, 15.897], [7.141, 2.422, 17.219], [0.199, 7.053, 20.741], [3.355, 5.828, 16.906], [3.406, 7.126, 16.006], [10.371, 3.767, 17.351], [6.59, 4.022, 12.667], [7.407, 5.767, 13.896], [10.403, 10.173, 16.725]]}, "structure_after_r2SCAN": {"cell_angstrom": [10.5, 10.5, 30.0], "elements": "Si O O Si O O O O O O O O O O Si O O O O Si O Si O Si O O O Si O O Si O Si Si O O O O O Si O O Si Si Si Si Si O O O O O O Si Si O O O Si Si Si Si O O O O O O Si Si O O O O O Hf O O Hf Hf O O O Hf Hf O Hf O Hf O O Hf O O O O O O O O O O Hf Hf O Hf O Hf Hf Hf O O Hf O O O O O O O O Hf O O O O O O Hf O O Hf O Hf Hf O Hf O Hf Hf Hf O O O O O O V Sr O O O V O V O O O O O V O O O V O O Sr V", "tags": "0110000011001011011111110101001001100110111010111110011011000011000001101222211212122212221112222212212111211111211122111211212112221111222121221111111111111111111111111", "positions_angstrom": [[5.218, 5.362, 8.075], [1.176, 6.036, 11.626], [8.18, 3.806, 9.344], [4.324, 3.213, 6.186], [1.137, 1.319, 6.001], [6.629, 0.207, 6.204], [0.399, 10.289, 8.156], [4.559, 6.758, 7.516], [2.623, 4.691, 9.774], [5.615, 9.825, 16.154], [2.836, 3.386, 5.544], [2.194, 7.564, 6.732], [0.812, 8.096, 10.01], [7.838, 1.337, 8.321], [1.705, 3.398, 9.377], [9.469, 6.093, 10.109], [4.456, 1.588, 6.314], [9.074, 9.297, 9.898], [6.089, 7.066, 12.085], [9.655, 1.507, 12.031], [5.518, 5.678, 9.649], [4.569, 9.647, 9.48], [4.229, 0.129, 10.697], [6.798, 2.426, 12.23], [0.028, 6.51, 5.583], [9.807, 10.403, 12.234], [10.154, 7.907, 7.737], [0.058, 6.969, 10.949], [5.563, 3.87, 5.31], [4.366, 4.037, 7.608], [2.097, 2.368, 12.019], [4.326, 9.26, 6.363], [7.028, 4.199, 6.011], [9.448, 4.781, 9.165], [9.637, 7.799, 12.002], [3.38, 8.829, 8.728], [7.637, 2.713, 6.22], [5.354, 8.33, 10.088], [5.686, 1.349, 12.773], [1.472, 2.885, 6.28], [3.738, 6.37, 11.403], [7.423, 9.324, 12.027], [6.224, 8.561, 12.793], [0.607, 7.782, 6.413], [2.565, 5.255, 11.309], [0.201, 0.11, 6.534], [8.97, 9.212, 11.544], [3.078, 1.235, 12.694], [0.558, 2.181, 12.524], [8.328, 2.053, 12.786], [4.847, 9.45, 12.885], [1.792, 2.91, 7.872], [9.182, 0.542, 6.223], [5.155, 6.831, 10.744], [8.059, 2.212, 9.652], [9.522, 5.233, 7.633], [6.801, 2.03, 10.63], [2.087, 2.197, 10.395], [10.381, 8.952, 8.969], [7.81, 1.194, 6.719], [5.103, 0.162, 6.756], [3.623, 8.076, 7.302], [0.211, 3.909, 9.626], [9.399, 1.72, 10.434], [5.194, 0.178, 8.364], [0.514, 9.245, 5.699], [6.644, 5.122, 7.307], [0.252, 3.848, 5.807], [9.777, 5.136, 6.046], [4.462, 0.448, 12.265], [2.607, 3.923, 12.279], [8.309, 4.967, 5.324], [9.89, 9.668, 18.397], [5.274, 7.597, 22.755], [5.275, 4.878, 22.57], [1.777, 6.132, 24.152], [1.776, 4.879, 22.57], [9.762, 5.896, 14.162], [0.19, 7.758, 19.13], [5.272, 0.877, 24.144], [7.063, 8.988, 20.833], [3.522, -0.416, 24.508], [3.526, 8.947, 20.962], [7.023, 8.715, 23.041], [0.024, 3.47, 23.058], [1.771, 2.352, 22.762], [3.545, 7.625, 19.357], [7.02, 2.024, 24.578], [8.771, 0.877, 24.146], [8.774, 2.355, 22.765], [6.987, 6.307, 20.71], [3.542, 2.506, 19.431], [3.509, 1.017, 20.824], [7.023, 7.279, 24.574], [1.767, -0.371, 22.557], [8.778, 4.883, 22.576], [8.77, -0.37, 22.557], [1.776, 7.599, 22.754], [0.024, 8.978, 20.821], [0.022, 2.024, 24.579], [5.272, -0.374, 22.556], [5.204, 3.721, 19.004], [3.524, 3.467, 23.05], [1.811, -0.154, 20.463], [-0.086, 3.75, 20.737], [5.288, 5.112, 20.476], [3.525, 7.281, 24.573], [1.753, 5.146, 20.459], [6.887, 2.46, 19.212], [0.242, 2.424, 19.169], [5.07, 9.006, 18.963], [3.549, 3.744, 20.985], [5.275, 6.131, 24.153], [3.531, 6.22, 20.809], [8.807, 1.684, 19.17], [0.126, 0.983, 20.645], [7.02, -0.418, 24.513], [3.527, 4.836, 24.525], [8.744, 7.057, 19.011], [5.067, 1.213, 18.842], [8.021, 4.026, 15.814], [3.525, 8.715, 23.037], [7.064, 3.756, 20.872], [7.43, -0.656, 18.464], [7.025, 4.836, 24.531], [1.851, 6.526, 18.938], [8.775, 7.602, 22.763], [6.946, 1.023, 20.653], [8.804, -0.016, 20.306], [5.274, 2.351, 22.759], [0.032, 4.836, 24.534], [1.77, 0.877, 24.145], [8.271, 4.283, 18.64], [5.249, -0.135, 20.449], [6.84, 7.745, 19.205], [4.816, 6.583, 14.894], [0.026, 8.717, 23.039], [0.019, -0.418, 24.514], [8.777, 6.134, 24.159], [8.728, 5.294, 20.45], [7.024, 3.469, 23.056], [2.052, 9.061, 18.926], [3.522, 2.025, 24.574], [0.029, 7.28, 24.572], [3.873, 7.907, 16.741], [5.239, 6.491, 18.944], [0.917, -0.09, 16.165], [7.133, 0.081, 16.954], [3.204, -0.197, 17.121], [1.893, 3.738, 19.032], [6.682, 7.461, 16.895], [0.538, 7.905, 17.057], [9.083, 4.233, 17.028], [9.969, 5.697, 16.717], [-0.009, 6.768, 15.315], [1.779, 6.727, 14.925], [6.656, 8.177, 14.322], [9.744, 8.304, 15.1], [8.551, -0.244, 16.121], [1.951, 1.24, 18.793], [5.625, 8.051, 15.822], [7.019, 1.724, 17.163], [0.019, 6.261, 20.622], [3.262, 5.148, 16.636], [3.291, 6.479, 15.786], [10.204, 2.968, 17.231], [6.436, 3.912, 12.555], [7.236, 5.478, 13.972], [10.223, 9.413, 16.628]]}, "run_times": ["melt and quench of 2 cells with the learned potential PET-MAD, 64 runs (169 atoms): 2,301 to 7,429 s each on 4 vCPUs (AMD EPYC, Intel Xeon).", "r²SCAN relaxation, 128 runs (169 atoms): 111 to 795 s each on 16 vCPUs (AMD EPYC, Intel Xeon).", "HSE06 single point, 4 runs (169 atoms): 723 to 1,147 s each on 16 vCPUs (AMD EPYC, Intel Xeon)."]}